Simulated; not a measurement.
{"material": "amorphous SiO₂/largely crystalline HfO₂ with an oxide layer of 75% La and 25% Hg", "family": "dipole layers between amorphous silica and largely crystalline hafnia", "design": {"dopant": "La", "codopant": "Hg", "share": 25}, "added_cations_1e14_per_cm2": {"Hg": 1.81, "La": 5.44}, "method": "Learned potentials made this structure. NEP89 quenched the two films, and PET-MAD relaxed them, and then, with every mass set to 25 u, melted the middle of the stack at 5000 K, held it at 3200 K for 4.5 ps, cooled it to 1400 K in 9 ps and then to 100 K, and relaxed it. r²SCAN at 500 eV (PAW, Γ point, dipole correction) then relaxed it for up to 12 steps, towards 0.12 eV/Å. Atoms tagged 0 stayed where the potentials put them, and those tagged 2 moved as one body. The undoped stacks' and crystalline oxides' values were calculated beforehand in the DFT code, with the same PAW files. A threshold shift is the vacuum step of a blank, which is the same stack with a layer of HfO₂, less this stack's.", "check_against_measurements": "This method missed its check: for six elements, differences between mean shifts were 0.32 V off, where 0.25 was allowed and predicting no change gives 0.44. That supports a large change's direction, and not its size. The other quantities are unchecked. No measured shift was compared for Hg.", "limits": "There is no silicon channel, gate metal or fixed charge, and the layer was put at the interface by hand. The potentials have no explicit long-range electrostatics. PET-MAD's energies favour large dipoles more than r²SCAN's do, so it probably exaggerates differences between layers. The slab's free faces can set its gap. The melt's height is fixed by an assumed volume for each oxide, which the added thickness mostly repeats.", "note": "This is one small glass. Its step scatters from glass to glass by 0.6 to 1.2 V, depending on the layer, so only the mean of many is a prediction. A state's shares are as the DFT code divides it among the atoms, and another division would give other shares.", "zero_of_the_shifts": "The blank only adds HfO₂ to HfO₂, which should shift nothing, yet its vacuum step lies 0.26 ± 0.05 V from that of the stack with no layer, for an unknown cause. So the zero of these shifts is unsure by about that much, and those from the blank were mostly more negative than the measured ones.", "threshold_shift_of_all_cells_V": {"mean": -0.756, "standard_error": 0.068, "cells": 102, "mean_from_the_stack_with_no_layer": -0.483}, "r2SCAN": {"vacuum_step_hafnia_less_silica_eV": -0.905, "slab_gap_eV": 2.209, "highest_filled_state_shares": {"Si": 0.0, "O": 0.92, "Hf": 0.02, "La": 0.06, "Hg": 0.0}, "lowest_empty_state_shares": {"Si": 0.04, "O": 0.48, "Hf": 0.0, "La": 0.01, "Hg": 0.47}, "threshold_shift_V": -0.947, "largest_force_left_eV_per_angstrom": 0.553, "dopants": {"Hg": {"effective_coordination_number": 2.68, "oxygen_bond_angstrom": 2.125, "share_of_its_oxygens_on_Si": 0.8, "share_of_its_oxygens_on_Hf": 0.2}, "La": {"effective_coordination_number": 5.21, "oxygen_bond_angstrom": 2.398, "share_of_its_oxygens_on_Si": 0.17, "share_of_its_oxygens_on_Hf": 0.79}}, "Si_O_Si_bridges": 44, "oxygens_on_one_Si": 8, "O_O_bonds": 0}, "structure_from_the_learned_potentials": {"cell_angstrom": [10.5, 10.5, 29.0], "elements": "Si Si Si O O O O O Si O O O O O O O O O Si O Si O O O Si O O O O O Si O Si O O Si Si O Si Si Si O O O Si O O O Si O O Si O Si Si O O O O O O O O Si O O O Si Si O Si Si Hf O O Hf Hf O Hf O O O O O O Hf O Hf O Hf Hf O O Hf Hf O O O O Hf O O Hf O O O O Hf Hf Hf O Hf O O O O O Hf O O O O O Hf O Hf Hf O Hf O O O Hf O Hf O O O O O Hf O O O La Hg O O O O La Hg O O O La O La O La O La O", "tags": "1010001100100101101101001010101101011000111101100110110100011001010110001221222122211212222212121222111211211122111121211121212211112222212111211111111111111111111", "positions_angstrom": [[5.454, 9.327, 10.273], [5.356, 6.507, 5.648], [5.548, 1.519, 8.97], [4.18, 5.397, 5.487], [1.628, 4.806, 5.415], [1.114, 8.47, 7.582], [4.682, 2.078, 10.249], [2.694, 3.19, 11.601], [8.049, 5.33, 5.859], [6.78, 2.412, 8.312], [2.273, 1.645, 9.372], [6.089, 2.103, 5.796], [2.906, 4.525, 7.711], [2.665, 0.541, 11.564], [0.042, 10.028, 5.783], [8.693, 9.753, 11.384], [4.658, 4.345, 12.829], [6.75, 5.894, 5.054], [2.829, 5.592, 8.974], [6.107, 9.139, 11.733], [1.043, 8.726, 5.989], [5.733, 7.976, 9.427], [2.514, 9.02, 5.43], [9.442, 9.755, 8.116], [0.682, 1.84, 9.206], [4.476, 9.098, 7.334], [6.688, 2.539, 13.602], [7.927, 3.803, 6.368], [9.004, 1.578, 14.712], [8.487, 1.21, 6.565], [0.124, 4.764, 10.271], [0.212, 0.391, 12.761], [0.017, 8.71, 8.739], [10.399, 4.925, 11.847], [3.513, 2.834, 5.774], [3.128, 1.878, 10.726], [9.647, 0.583, 11.597], [0.571, 7.324, 5.329], [4.574, 1.642, 6.147], [4.758, 7.742, 8.168], [7.942, 1.566, 13.501], [10.217, 0.995, 10.159], [6.116, 0.1, 9.514], [6.367, 8.989, 16.066], [0.358, 5.767, 5.768], [0.462, 3.342, 9.646], [1.056, 9.294, 9.911], [5.62, 6.753, 7.23], [9.351, 6.058, 8.294], [1.37, 5.706, 9.708], [9.176, 5.051, 9.516], [4.083, 9.208, 5.753], [3.808, 5.14, 10.224], [2.442, 7.326, 13.106], [9.804, 0.37, 6.987], [9.65, 7.434, 9.121], [4.896, 7.964, 5.028], [0.142, 5.61, 7.389], [4.504, 1.344, 7.752], [8.042, 7.971, 13.271], [2.575, 5.799, 12.504], [0.369, 1.413, 7.692], [4.37, 0.25, 5.329], [3.495, 4.648, 11.775], [9.456, 5.36, 5.033], [3.825, 9.371, 10.166], [3.315, 7.041, 8.334], [2.363, 9.559, 10.871], [7.57, 9.271, 12.463], [8.207, 6.273, 7.18], [3.06, 4.377, 6.088], [7.349, 2.369, 6.776], [9.834, 7.677, 18.477], [9.835, 5.103, 23.915], [6.339, 7.91, 23.971], [8.098, 10.25, 19.828], [1.089, 9.061, 23.54], [9.837, 10.353, 23.916], [8.086, 3.811, 23.544], [2.789, 8.733, 20.149], [1.087, 7.591, 22.149], [1.086, 5.067, 21.957], [2.836, 5.104, 23.911], [0.95, 0.691, 18.307], [1.159, 8.681, 18.137], [2.837, 1.228, 22.441], [3.784, 7.669, 13.942], [8.089, 9.06, 23.544], [6.334, 2.661, 23.972], [6.336, 1.224, 22.446], [1.087, 3.811, 23.539], [8.085, 2.34, 22.158], [6.658, 3.923, 19.257], [2.838, 6.477, 22.441], [8.089, 5.178, 19.833], [4.596, 10.317, 21.958], [6.38, 1.098, 20.287], [2.838, 7.914, 23.966], [4.592, 5.068, 21.959], [4.588, 3.811, 23.541], [2.837, 5.891, 20.214], [4.346, 3.21, 18.884], [1.155, 10.039, 19.884], [8.088, 7.59, 22.155], [1.168, 7.312, 14.122], [6.147, 2.094, 16.475], [8.086, 5.064, 21.961], [2.778, 7.391, 18.571], [5.163, 2.75, 14.923], [1.088, 8.391, 15.839], [4.59, 7.592, 22.153], [9.835, 1.225, 22.444], [4.271, 8.725, 18.141], [1.435, 3.24, 19.049], [9.851, 8.979, 20.053], [0.968, 6.186, 18.292], [8.086, 10.315, 21.961], [6.133, 2.111, 18.475], [6.336, 5.101, 23.918], [9.846, 1.037, 20.323], [6.294, 6.228, 20.306], [8.169, 1.245, 18.247], [1.086, 10.316, 21.957], [10.115, 2.176, 18.44], [9.84, 7.913, 23.967], [4.494, 10.001, 19.805], [4.591, 9.061, 23.542], [1.085, 2.34, 22.15], [0.902, 4.934, 19.822], [1.651, 10.21, 15.465], [3.249, 3.403, 15.625], [9.842, 6.31, 20.347], [6.338, 6.475, 22.445], [4.588, 2.342, 22.152], [9.836, 6.476, 22.443], [6.338, 10.351, 23.92], [2.838, 10.354, 23.91], [8.304, 6.314, 18.232], [2.835, 2.663, 23.965], [2.741, 7.485, 16.474], [4.739, 4.928, 19.743], [2.843, 0.82, 20.314], [9.838, 2.663, 23.969], [8.262, 9.07, 18.173], [8.247, 10.159, 16.078], [6.801, 5.035, 13.26], [4.093, 1.074, 14.659], [6.342, 9.094, 19.884], [5.72, 4.766, 15.313], [0.341, 2.459, 16.6], [2.767, 2.062, 17.611], [9.072, 6.326, 12.557], [9.732, 8.157, 16.377], [2.193, 8.425, 11.973], [8.618, 1.785, 12.044], [0.98, 1.704, 14.475], [4.686, 0.696, 18.189], [4.274, 9.553, 15.46], [9.561, 3.863, 19.484], [3.722, 5.614, 15.389], [4.382, 6.012, 18.109], [6.332, 7.638, 17.978], [7.38, 10.475, 13.58]]}, "structure_after_r2SCAN": {"cell_angstrom": [10.5, 10.5, 29.0], "elements": "Si Si Si O O O O O Si O O O O O O O O O Si O Si O O O Si O O O O O Si O Si O O Si Si O Si Si Si O O O Si O O O Si O O Si O Si Si O O O O O O O O Si O O O Si Si O Si Si Hf O O Hf Hf O Hf O O O O O O Hf O Hf O Hf Hf O O Hf Hf O O O O Hf O O Hf O O O O Hf Hf Hf O Hf O O O O O Hf O O O O O Hf O Hf Hf O Hf O O O Hf O Hf O O O O O Hf O O O La Hg O O O O La Hg O O O La O La O La O La O", "tags": "1010001100100101101101001010101101011000111101100110110100011001010110001221222122211212222212121222111211211122111121211121212211112222212111211111111111111111111", "positions_angstrom": [[5.414, 9.365, 10.202], [5.356, 6.507, 5.648], [5.558, 1.512, 8.958], [4.18, 5.397, 5.487], [1.628, 4.806, 5.415], [1.114, 8.47, 7.582], [4.69, 2.025, 10.249], [2.773, 3.165, 11.62], [8.049, 5.33, 5.859], [6.78, 2.412, 8.312], [2.248, 1.665, 9.392], [6.089, 2.103, 5.796], [2.906, 4.525, 7.711], [2.649, 0.503, 11.555], [0.042, 10.028, 5.783], [8.716, 9.47, 11.442], [4.837, 4.381, 12.662], [6.75, 5.894, 5.054], [2.834, 5.587, 8.959], [5.988, 9.206, 11.692], [1.043, 8.726, 5.989], [5.718, 7.974, 9.437], [2.514, 9.02, 5.43], [9.442, 9.755, 8.116], [0.644, 1.765, 9.249], [4.476, 9.098, 7.334], [6.713, 2.425, 13.612], [7.927, 3.803, 6.368], [8.968, 1.38, 14.7], [8.487, 1.21, 6.565], [0.112, 4.723, 10.248], [0.234, 0.158, 12.751], [0.017, 8.71, 8.739], [10.387, 4.965, 11.832], [3.513, 2.834, 5.774], [3.137, 1.84, 10.734], [9.654, 0.354, 11.612], [0.571, 7.324, 5.329], [4.574, 1.642, 6.147], [4.758, 7.742, 8.168], [7.902, 1.395, 13.499], [10.223, 0.829, 10.178], [6.157, 0.088, 9.453], [6.269, 8.694, 15.954], [0.358, 5.767, 5.768], [0.344, 3.231, 9.788], [1.06, 9.188, 9.959], [5.62, 6.753, 7.23], [9.351, 6.058, 8.294], [1.367, 5.621, 9.691], [9.171, 5.036, 9.503], [4.083, 9.208, 5.753], [3.825, 5.146, 10.187], [2.539, 7.241, 13.102], [9.804, 0.37, 6.987], [9.653, 7.426, 9.124], [4.896, 7.964, 5.028], [0.142, 5.61, 7.389], [4.504, 1.344, 7.752], [7.591, 7.572, 12.981], [2.59, 5.704, 12.51], [0.369, 1.413, 7.692], [4.37, 0.25, 5.329], [3.566, 4.627, 11.73], [9.456, 5.36, 5.033], [3.802, 9.457, 10.032], [3.315, 7.041, 8.334], [2.396, 9.518, 10.862], [7.438, 9.135, 12.403], [8.207, 6.273, 7.18], [3.06, 4.377, 6.088], [7.349, 2.369, 6.776], [9.636, 7.445, 18.401], [9.614, 4.865, 23.827], [6.117, 7.672, 23.882], [7.891, 10.001, 19.758], [0.868, 8.823, 23.452], [9.616, 10.115, 23.828], [7.865, 3.572, 23.456], [2.588, 8.506, 20.098], [0.866, 7.353, 22.061], [0.864, 4.829, 21.869], [2.615, 4.865, 23.823], [0.667, 0.428, 18.215], [0.962, 8.449, 18.075], [2.616, 0.99, 22.353], [3.861, 7.455, 14.015], [7.868, 8.822, 23.456], [6.113, 2.422, 23.883], [6.115, 0.986, 22.358], [0.865, 3.573, 23.451], [7.863, 2.102, 22.07], [6.443, 3.723, 19.13], [2.617, 6.239, 22.353], [7.878, 4.957, 19.748], [4.374, 10.078, 21.87], [6.146, 0.858, 20.185], [2.617, 7.675, 23.878], [4.371, 4.83, 21.871], [4.366, 3.573, 23.453], [2.621, 5.672, 20.143], [4.143, 2.943, 18.869], [0.94, 9.805, 19.818], [7.866, 7.352, 22.067], [1.222, 7.354, 14.054], [5.98, 2.021, 16.407], [7.865, 4.826, 21.873], [2.579, 7.174, 18.548], [5.094, 2.597, 14.781], [0.984, 8.384, 15.837], [4.368, 7.354, 22.065], [9.614, 0.987, 22.356], [4.097, 8.471, 18.098], [1.202, 2.98, 19.059], [9.648, 8.732, 19.98], [0.794, 5.937, 18.191], [7.865, 10.077, 21.873], [5.936, 1.907, 18.408], [6.115, 4.863, 23.83], [9.628, 0.807, 20.238], [6.07, 5.996, 20.192], [7.957, 1.007, 18.169], [0.864, 10.078, 21.869], [9.901, 1.975, 18.4], [9.619, 7.675, 23.879], [4.313, 9.772, 19.72], [4.369, 8.823, 23.454], [0.864, 2.102, 22.062], [0.687, 4.71, 19.757], [1.669, 10.193, 15.542], [3.066, 3.074, 15.462], [9.633, 6.097, 20.237], [6.117, 6.237, 22.357], [4.366, 2.104, 22.064], [9.615, 6.238, 22.355], [6.116, 10.113, 23.832], [2.617, 10.116, 23.822], [8.132, 6.07, 18.12], [2.614, 2.425, 23.877], [2.552, 7.354, 16.432], [4.519, 4.686, 19.684], [2.637, 0.592, 20.154], [9.616, 2.425, 23.88], [8.068, 8.804, 18.108], [8.085, 10.012, 16.114], [6.01, 6.043, 13.615], [4.326, 0.847, 14.331], [6.147, 8.854, 19.809], [5.455, 4.844, 15.298], [0.192, 2.318, 16.589], [2.542, 1.766, 17.658], [9.136, 6.431, 12.302], [9.605, 8.079, 16.229], [2.45, 8.334, 11.931], [8.589, 1.525, 12.032], [0.886, 1.642, 14.483], [4.529, 0.434, 18.02], [4.199, 9.5, 15.578], [9.34, 3.647, 19.422], [3.298, 5.355, 15.573], [4.106, 5.731, 18.012], [6.141, 7.357, 17.917], [7.399, 10.25, 13.588]]}, "run_times": ["melt and quench of 2 cells with the learned potential PET-MAD, 64 runs (163 atoms): 2,840 to 6,545 s each on 4 vCPUs (AMD EPYC, Intel Xeon).", "r²SCAN relaxation, 112 runs (163 atoms): 130 to 1,193 s each on 16 vCPUs (AMD EPYC, Intel Xeon).", "HSE06 single point, 4 runs (163 atoms): 837 to 1,008 s each on 16 vCPUs (Intel Xeon)."]}